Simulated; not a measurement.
{"formula": "Sc2MoB6", "space_group": "P6/mmm", "property": "relaxed structure and formation energy", "method": {"name": "r²SCAN", "program": "dft", "known_error": "On alloys and other crystals with few anions or none in our tests, it missed measured formation enthalpies by 0.05 eV per atom and volumes by 1.5% on average. Its competing phases and elements may have used one too. Put on one zero, their energies agreed within 0.13 meV per atom in nine of ten, but about one magnetic run in fifty ended in another state."}, "notes": ["A learned potential took the relaxation's first steps, and DFT finished it. No distortion of lower symmetry was looked for, except any that an order of spins or orbitals brings, so the crystal may be unstable against one.", "The hull is built from a list of measured and predicted phases of these elements, in the same method. Most of those were relaxed by a learned potential and then loosely by DFT, which in a few left the potential's cell as it was.", "In our tests the cohesive energies of 22 transition metals missed by 0.4 eV per atom on average, and a compound carries its elements' errors in proportion.", "The states at the Fermi level are averaged over about 0.1 eV.", "The formation energy is relative to hcp Sc (ferromagnetic in r²SCAN, unlike the real metal; the moments lower that metal by about 40 meV per Sc atom), bcc Mo and α-rhombohedral B."], "structure": {"cell": {"a": 5.34, "c": 3.401}, "sites": [["Sc", "2c", "1/3", "2/3", 0], ["Mo", "1a", 0, 0, 0], ["B", "6k", 0.3294, 0, 0.5]], "relaxed_in": "r²SCAN", "before_relaxation": {"source": "a calculated one from the Alexandria database", "space_group": "P6/mmm", "cell": {"a": 5.346, "c": 3.42}, "sites": [["Sc", "2c", "1/3", "2/3", 0], ["Mo", "1a", 0, 0, 0], ["B", "6k", 0.3298, 0, 0.5]]}}, "values": {"formation_energy_eV_per_atom": -0.839, "energy_above_hull_meV_per_atom": 46, "cohesive_energy_eV_per_atom": 6.49, "band_gap_eV": 0.0, "states_at_fermi_level_per_eV_per_atom": 0.13, "unenhanced_sommerfeld_coefficient_mJ_per_K2_per_mol_of_atoms": 0.3, "density_g_per_cm3": 4.96, "volume_Å3_per_atom": 9.33, "magnetic_order": "none", "dimensions_of_bonding": 3, "is_polar": false, "nearest_neighbours_Å": {"B–B": 1.76, "Mo–B": 2.45, "Sc–B": 2.47}, "neighbours": {"Sc": "12 B at 2.47 Å, 5 Sc (3 at 3.08 and 2 at 3.40 Å) and 3 Mo at 3.08 Å", "Mo": "12 B at 2.45 Å and 6 Sc at 3.08 Å", "B": "3 B (2 at 1.76 and 1 at 1.82 Å), 2 Mo at 2.45 Å and 4 Sc at 2.47 Å"}, "shortest_distances_of_other_pairs_Å": {"Mo–Mo": 3.4}, "lowest_mixture_of_other_formulas": [{"formula": "ScMoB4", "space_group": "Immm", "share_of_atoms": 0.667, "formation_energy_eV_per_atom": -0.741, "structure_is_from": "OQMD"}, {"formula": "ScB2", "space_group": "P6/mmm", "share_of_atoms": 0.333, "formation_energy_eV_per_atom": -0.903, "structure_is_from": "the Materials Project"}], "energy_above_that_mixture_meV_per_atom": -43}, "notes_on_the_results": {"notes": ["The crystal lies 46 meV per atom above another structure of this formula, one from our own calculations in space group R-3m. That structure has a formation energy of −0.885 eV per atom and 9.3 Å³ per atom, and is listed with 9 atoms in its primitive cell. On its own mesh of k-points, that structure's gap is zero in r²SCAN.", "The relaxed crystal is itself among the listed phases, one from Alexandria.", "No lower state came from starting with parallel or opposed spins. The first, coarse run had moments, which died in the relaxation.", "Its electrons could fill whole bands, but these overlap the next by at least 0.77 eV."]}, "run_times": {"relaxation_and_ground_state": ["The learned potential PET-MAD, first guess at the structure, which DFT may not use (9 atoms): 11 s on 4 vCPUs (Intel Xeon).", "r²SCAN single point, 10 runs: from 5 s (9 atoms, 539 k-points, light settings) to 14 s (18 atoms, 294 k-points, spin-polarised, light settings) on 4 vCPUs (AMD EPYC), summing to 85 s.", "r²SCAN single point, 2 runs (18 atoms, spin-polarised, light settings): 7 s (288 k-points) and 9 s (264 k-points) on 16 vCPUs (AMD EPYC).", "r²SCAN relaxation, 3 runs (9 atoms): from 4 s (1,215 k-points, 5 steps) to 13 s (539 k-points, spin-polarised, 7 steps) on 16 vCPUs (AMD EPYC), summing to 23 s.", "r²SCAN single point with band energies (9 atoms, 768 k-points, bands at 204 k-points): 10 s on 4 vCPUs (AMD EPYC).", "Together these used 17 vCPU-minutes."]}}